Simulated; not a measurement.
{"formula": "Re2O3Cl7", "space_group": "P2_1/c", "property": "magnetic ground state among collinear orders", "method": {"name": "r²SCAN+rVV10", "program": "dft", "known_error": "On insulators without a U in our tests, it told rightly whether a magnet has a net moment or is an antiferromagnet in 124 of 135, missed measured ordered moments by 0.4 μB on average, and gave an order to 9 of 22 that really have none. Its competing phases and elements may have used any of our builds. Put on one zero, their energies agreed within 0.13 meV per atom in nine of ten, but about one magnetic run in fifty ended in another state."}, "notes": ["The moments are spins alone, and a site's is that within a sphere whose radius is about 0.4 of its atom's shortest bond.", "A label such as Re1 counts that element's sites, in the structure's order.", "The values with spin–orbit coupling rest on a further run, with no atom moved and the spins started along c. All the others leave it out."], "caution": "Some of these results are doubtful; see the notes after them.", "structure": {"cell": {"a": 6.176, "b": 10.707, "c": 16.671, "beta": 105.79}, "sites": [["Re", "4e", 0.0229, 0.0877, 0.1934], ["Re", "4e", 0.1713, 0.1624, 0.5354], ["O", "4e", 0.0291, 0.0231, 0.7451], ["O", "4e", 0.0992, 0.2383, 0.1047], ["O", "4e", 0.3903, 0.23, 0.5115], ["Cl", "4e", 0.1016, 0.7318, 0.0747], ["Cl", "4e", 0.177, 0.5211, 0.945], ["Cl", "4e", 0.2025, 0.5258, 0.4336], ["Cl", "4e", 0.2486, 0.7297, 0.3], ["Cl", "4e", 0.2755, 0.2117, 0.2866], ["Cl", "4e", 0.3237, 0.5011, 0.6586], ["Cl", "4e", 0.3658, 0.0335, 0.6369]], "relaxed_in": "r²SCAN+rVV10", "starting_structure": "a calculated one from the Materials Project"}, "values": {"magnetic_order": "antiferromagnetic", "kind_of_order_is_decided_in_this_method": true, "net_moment_μB_per_formula_unit": 0.0, "site_moments_μB": {"Re1": [0.29, -0.29], "O1": [0.05, -0.05], "Cl3": [0.05, -0.05], "Cl4": [0.05, -0.05], "Cl5": [0.04, -0.04], "Cl6": [0.05, -0.05]}, "with_spin_orbit": {"sizes_of_spin_moments_μB": {"Re": {"from": 0.0, "to": 0.28}}}, "without_it_on_the_same_k_points": {"sizes_of_spin_moments_μB": {"Re": {"from": 0.0, "to": 0.29}}}, "list_of_orders": [{"order": "the ground state's order (spins opposed in none of the Re1–Re1 pairs at 5.71 Å, none at 6.18 Å and all at 6.65 Å)", "energy_meV_per_magnetic_atom": -1.1}, {"order": "spins opposed in none of the Re1–Re1 pairs at 5.71 Å, all at 6.18 Å and all at 6.65 Å", "energy_meV_per_magnetic_atom": -0.6}, {"order": "spins opposed in half of the Re1–Re1 pairs at 5.71 Å, none at 6.18 Å and all at 6.65 Å", "energy_meV_per_magnetic_atom": -0.5}, {"order": "parallel spins", "energy_meV_per_magnetic_atom": 0}, {"order": "spins opposed in all of the Re1–Re1 pairs at 5.71 Å, none at 6.18 Å and all at 6.65 Å", "energy_meV_per_magnetic_atom": 0.1}]}, "ground_state": {"method": "r²SCAN+rVV10", "program": "dft", "energy_above_hull_meV_per_atom": 0}, "notes_on_the_results": {"notes": ["By their coarse meshes of k-points, the list's energies can be several meV off.", "Spins are parallel out to 6.18 Å, and opposed in all of the Re1–Re1 pairs at 6.65 Å and in none at 7.80 Å. The spins form alternating (101) layers, 2.6 Å apart.", "This is the lowest state found from 14 collinear starts. The list's distances and energies, per magnetic atom, are from rougher runs with fewer k-points, on the structure relaxed from parallel spins. With the full k-points, and relaxed only where that promised a gain, this state lies 1.1 meV per magnetic atom below parallel spins. Relaxing this order promised next to no gain, so its structure is the one to which the parallel start relaxed. The list leaves out further states, from 0.0 up. The atoms that count as magnetic here are half of the Re.", "Where a spin is spread over several atoms, as here, the gap in r²SCAN+rVV10 was typically about half of HSE06's in our tests."]}}